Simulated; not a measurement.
{"formula": "Ba4GaSb4", "space_group": "P4_2/nmc", "property": "relaxed structure and formation energy", "method": {"name": "r²SCAN+rVV10", "program": "dft"}, "notes": ["A learned potential took the relaxation's first steps, and DFT finished it. No distortion of lower symmetry was looked for, except any that an order of spins or orbitals brings, so the crystal may be unstable against one.", "The values with spin–orbit coupling rest on a further run, with no atom moved. All the others leave it out.", "The hull is built from a list of measured and predicted phases of these elements, in the same method. Most of those were relaxed by a learned potential and then loosely by DFT, which in a few left the potential's cell as it was.", "The states at the Fermi level are averaged over about 0.1 eV.", "The formation energy is relative to bcc Ba, α-Ga and rhombohedral Sb.", "Our list of phases has no other structure of this formula, so none was compared."], "structure": {"origin_choice": 2, "cell": {"a": 9.941, "c": 7.161}, "sites": [["Ba", "8g", 0.25, 0.0136, 0.5507], ["Ga", "2a", 0.75, 0.25, 0.75], ["Sb", "8g", 0.25, 0.5194, 0.0459]], "relaxed_in": "r²SCAN+rVV10", "before_relaxation": {"source": "a calculated one from the Alexandria database", "space_group": "P4_2/nmc", "origin_choice": 2, "cell": {"a": 10.05, "c": 7.232}, "sites": [["Ba", "8g", 0.25, 0.0131, 0.5498], ["Ga", "2a", 0.75, 0.25, 0.75], ["Sb", "8g", 0.25, 0.5187, 0.0446]]}}, "values": {"formation_energy_eV_per_atom": -1.098, "energy_above_hull_meV_per_atom": 47, "cohesive_energy_eV_per_atom": 3.67, "band_gap_eV": 0.0, "states_at_fermi_level_per_eV_per_atom": 0.58, "unenhanced_sommerfeld_coefficient_mJ_per_K2_per_mol_of_atoms": 1.37, "density_g_per_cm3": 5.19, "volume_Å3_per_atom": 39.32, "magnetic_order": "none", "formation_energy_with_spin_orbit_eV_per_atom": -1.107, "band_gap_with_spin_orbit_eV": 0.0, "states_at_fermi_level_with_spin_orbit_per_eV_per_atom": 0.5, "dimensions_of_bonding": 3, "is_polar": false, "nearest_neighbours_Å": {"Ga–Sb": 2.72, "Ba–Ga": 3.39}, "neighbours": {"Ba": "1 Ga at 3.39 Å and 6 Sb (2 at 3.55, 3 at 3.56 and 1 at 3.63 Å)", "Ga": "4 Sb at 2.72 Å and 4 Ba at 3.39 Å", "Sb": "1 Ga at 2.72 Å and 6 Ba (2 at 3.55, 3 at 3.56 and 1 at 3.63 Å)"}, "lowest_mixture_of_other_formulas": [{"formula": "Ba3GaSb3", "space_group": "Pnma", "share_of_atoms": 0.778, "formation_energy_eV_per_atom": -1.123, "structure_is_from": "the Materials Project"}, {"formula": "Ba5Sb4", "space_group": "Cmce", "share_of_atoms": 0.125, "formation_energy_eV_per_atom": -1.316, "structure_is_from": "the Materials Project"}, {"formula": "Ba3Sb4", "space_group": "Fdd2", "share_of_atoms": 0.097, "formation_energy_eV_per_atom": -1.104, "structure_is_by_analogy": true}], "energy_above_that_mixture_meV_per_atom": 47}, "notes_on_the_results": {"notes": ["No lower state came from starting with parallel or opposed spins."], "on_the_method": {"known_error": "On compounds with a large volume per atom in our tests, it missed measured formation enthalpies by 0.06 eV per atom and volumes by 1.7% on average. Its competing phases and elements may have used any of our builds. Put on one zero, their energies agreed within 0.13 meV per atom in nine of ten, but about one magnetic run in fifty ended in another state."}}, "run_times": {"relaxation_and_ground_state": ["The learned potential PET-MAD, first guess at the structure, which DFT may not use (18 atoms): 14 s on 4 vCPUs (AMD EPYC).", "r²SCAN+rVV10 single point, 2 runs (18 atoms): 19 s (54 k-points, light settings) and 24 s (16 k-points, spin-polarised) on 4 vCPUs.", "r²SCAN+rVV10 single point, 7 runs (18 atoms, 54 k-points, spin-polarised, light settings): 11 to 27 s each on 16 vCPUs, summing to 2.3 min.", "r²SCAN+rVV10 relaxation, 2 runs (18 atoms): 18 s (54 k-points, 6 steps) and 54 s (175 k-points, 2 steps) on 16 vCPUs.", "r²SCAN+rVV10 single point with band energies (18 atoms, 72 k-points, bands at 60 k-points): 33 s on 16 vCPUs (Intel Xeon).", "r²SCAN+rVV10 single point with density of states (18 atoms, 36 k-points, 288-point k-mesh for the density of states): 15 s on 16 vCPUs (AMD EPYC).", "r²SCAN+rVV10+SOC single point with density of states (18 atoms, 36 k-points, 288-point k-mesh for the density of states): 83 s on 16 vCPUs (Intel Xeon).", "Together these used 94 vCPU-minutes."]}}